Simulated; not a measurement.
{"what": "The passage of one Fe atom through monolayer 1T-HfSe₂ with one Se vacancy in the upper face.", "series": ["Metals through monolayer 1T-HfSe₂ with one Se vacancy in the upper face (the metal changes)", "Fe through openings in monolayer 1T-HfSe₂ (the opening changes)", "Fe through sheets with one chalcogen vacancy in the upper face (the sheet changes)"], "method": "Plane-wave PAW DFT in our DFT code, with a smooth cutoff about 510 eV, Gaussian smearing of 0.01 eV, a dipole correction and a search for lower electronic states at each minimum and top. Structures, and every value that names no other method, are from r²SCAN+rVV10 on Γ alone, at its own lattice constant. The values of HSE06+rVV10, rev-vdW-DF2, RPBE are single points at those structures, and not their own minima or saddles. HSE06's rVV10 has our DFT code's own fitted damping. RPBE has no dispersion. Each value under energies includes the change that r²SCAN+rVV10 gave on a Γ-centred 3×3 k-mesh. The periodic cell is neutral, with one guest, and the sheet free-standing, with no substrate, metal film or field. Energies are static, with no zero-point or thermal terms, and with collinear spin and no spin–orbit coupling.", "search": "The learned potential PET-MAD-S 1.6 proposed the structures: it dropped the atom on up to ten spots of each face (or of one, where they're alike) and put it at 16 random places in the sheet, all within 2.8 Å of the defect's middle, and relaxed 14 ways through, of which 1 had its minima relaxed in DFT. The minima and tops given here were then relaxed in r²SCAN+rVV10, with every atom free and the cell fixed, the tops by a climbing elastic band. The atom was also dropped into the widest channel in r²SCAN+rVV10 itself. The path is the lowest over all those hops, which may be joined through copies by symmetry. Hops that looked far lower than the highest weren't climbed. No search was made for a path on which one of the sheet's atoms goes on in the guest's place, so a lower route may exist. Bands were split at their relaxed dips, which then count as stops.", "lab_check": "The barriers are unchecked, as we found no measured one for a metal's passage through a known opening. Against related measurements, mostly on supported sheets or bulk crystals, r²SCAN+rVV10 missed two of our marks. Taking a top under the free atom's energy plus 0.3 eV as passable, it gave 4 of 5 reported outcomes (3 of them inferred with DFT's help), but not the only one that was blocked, Au at bilayer silica. For K on graphene it gave a binding 46% (0.46 eV) stronger, and a height just over 7% lower, than those on graphite, against marks of 25% and 7%. It met our marks on 6 bond lengths in graphene's holes (1.2% off on average; 4 are EXAFS fits of N-doped carbon powders) and on adatoms' sites and magnetism (5 of 6 right, but not Co's site).", "known_errors": "The search can miss a lower path or minimum. A second one, with other random starts and twice the effort, moved 5 of 58 random cases' barriers by over 0.1 eV: one down by 0.4 eV (53%), and four up by 8 to 14%. Another learned potential led DFT to a barrier over 0.1 eV lower in 2 of 27 (by 4 to 5%), and to such a deeper minimum in 1 of 28 (by 7% of its binding). Cells about twice as large moved 10 barriers by 0.05 eV on average (1.5% of their mean, but 45% of the smallest), and their binding energies by up to 7%, though the cases that depend most on the k-mesh weren't among them. In 4 cases VASP, on the same structures, differed by up to 0.02 eV in the barrier (at most 8%) and up to 0.13 eV in the binding energy (29% of that one).", "definitions": "A minimum counts if the guest has pulled none of the sheet's atoms from its place and lies within 3.6 Å of the defect's axis, or else only where no other was found. A landing is the lowest such one that an atom dropped from that side relaxed into, which can lie within the sheet, or at which the proposed paths stopped at over 2.1 Å from the middle on that side, if the way from there has the same top. A barrier is the path's top over that landing, so it leaves out the energy to get away again afterwards. The binding energy is the free atom's and the empty sheet's, less that of the deepest minimum that counts, which needn't lie on the path. A height is over the sheet's middle plane, as that lies about the atom. The solid metal is bcc Fe. Where the atom slides on from such a landing, over humps of under 0.1 eV, to a minimum that still lies over 0.2 Å on its side, that is the landing instead.", "empty_sheet": {"cell": "Hf16Se31", "unstrained_lattice_constant_A": 3.755, "faces_are_alike": false, "widest_straight_channel_radius_to_the_nuclei_A": 2.09, "cell_moment_muB": {"r²SCAN+rVV10": 0.0, "HSE06+rVV10": 0.0, "rev-vdW-DF2": 0.0, "RPBE": 0.0}, "highest_filled_and_lowest_empty_level_from_the_upper_vacuum_eV": {"r²SCAN+rVV10": [-4.99, -4.84], "HSE06+rVV10": [-5.04, -4.71]}, "about": "This is the lowest form that was found from starts near the plain cut. One whose atoms have hopped to other sites could be lower.", "largest_move_as_the_opening_relaxed_A": 0.43}, "free_atom_moment_muB": {"r²SCAN+rVV10": 4.0, "HSE06+rVV10": 4.0, "rev-vdW-DF2": 4.0, "RPBE": 4.0}, "outcome": "From above the atom can stop at a height of 1.8 Å, but a way that never rises more than 0.1 eV above that leads on to a minimum that is 0.06 eV lower, in r²SCAN+rVV10 on the coarser k-mesh. So that minimum is taken as the landing. In r²SCAN+rVV10 the cell's moment is 2 μB at the upper landing and 4 at the top, so the barrier assumes that the spin changes freely on the way.", "energies": {"barrier_from_above_eV": {"r²SCAN+rVV10": 0.82, "HSE06+rVV10": 1.21, "rev-vdW-DF2": 0.62, "RPBE": 0.77}, "barrier_from_below_eV": {"r²SCAN+rVV10": 1.13, "HSE06+rVV10": 1.22, "rev-vdW-DF2": 1.17, "RPBE": 1.31}, "binding_energy_eV": {"r²SCAN+rVV10": 3.76, "HSE06+rVV10": 2.88, "rev-vdW-DF2": 3.91, "RPBE": 3.25}, "top_over_the_free_atom_eV": {"r²SCAN+rVV10": -2.63, "HSE06+rVV10": -1.67, "rev-vdW-DF2": -2.75, "RPBE": -1.94}, "deepest_minimum_over_the_solid_metal_eV": {"r²SCAN+rVV10": 1.13}, "top_over_the_solid_metal_eV": {"r²SCAN+rVV10": 2.25}, "deepest_minimum_over_an_adatom_on_the_perfect_sheet_eV": {"r²SCAN+rVV10": -0.4, "HSE06+rVV10": -0.33, "rev-vdW-DF2": -0.25, "RPBE": -0.26}, "top_over_an_adatom_on_the_perfect_sheet_eV": {"r²SCAN+rVV10": 0.73, "HSE06+rVV10": 0.89, "rev-vdW-DF2": 0.92, "RPBE": 1.05}}, "agreement": {"barrier_from_above": "The 4 functionals span 0.59 eV (72% of r²SCAN+rVV10's value), and agree on the sign.", "binding_energy": "The 4 functionals span 1.03 eV (27% of r²SCAN+rVV10's value), and agree on the sign.", "top_over_the_free_atom": "The 4 functionals span 1.08 eV (41% of r²SCAN+rVV10's value), and agree on the sign."}, "rates": {"about": "log₁₀ of the passages a second of an atom at the upper landing, by Arrhenius's law with an assumed, and not calculated, attempt frequency of 10¹³ per second. It leaves out getting away on the far side, and the atom's leaving by easier ways.", "at_100_C": {"r²SCAN+rVV10": 1.9, "HSE06+rVV10": -3.3, "rev-vdW-DF2": 4.6, "RPBE": 2.6, "spread_in_decades": 8.0}, "at_400_C": {"r²SCAN+rVV10": 6.9, "HSE06+rVV10": 3.9, "rev-vdW-DF2": 8.4, "RPBE": 7.2, "spread_in_decades": 4.4}}, "landing_from_above": {"height_A": 1.26, "nearest_neighbours_A": {"Se": [2.46, 2.46], "Hf": [2.67, 2.67, 2.88]}, "guest_hirshfeld_moment_muB": 3.0, "guest_bader_charge_e": 0.02, "largest_move_of_a_sheet_atom_A": 0.32, "cell_moment_muB": {"r²SCAN+rVV10": 2.0, "HSE06+rVV10": 2.0, "rev-vdW-DF2": 2.0, "RPBE": 2.0}, "about_the_moments": "On the finer k-mesh r²SCAN+rVV10 gives the cell 2.23 μB, so these moments, and the splitting of any levels, come partly from the coarser one.", "highest_filled_and_lowest_empty_level_from_the_upper_vacuum_eV": {"r²SCAN+rVV10": [-4.99, -4.86], "HSE06+rVV10": [-5.02, -4.74]}}, "landing_from_below": {"height_A": -1.43, "nearest_neighbours_A": {"Se": [2.32, 2.32, 2.32], "Hf": [2.73, 2.73, 2.73]}, "guest_hirshfeld_moment_muB": 2.35, "guest_bader_charge_e": 0.1, "largest_move_of_a_sheet_atom_A": 0.29, "cell_moment_muB": {"r²SCAN+rVV10": 2.0, "HSE06+rVV10": 2.0, "rev-vdW-DF2": 2.0, "RPBE": 2.0}, "highest_filled_and_lowest_empty_level_from_the_upper_vacuum_eV": {"r²SCAN+rVV10": [-5.03, -4.89], "HSE06+rVV10": [-5.07, -4.78]}}, "top_of_the_path": {"height_A": -0.29, "nearest_neighbours_A": {"Se": [2.46, 2.46, 2.46], "Hf": [2.55, 2.55, 2.55]}, "guest_hirshfeld_moment_muB": 2.56, "guest_bader_charge_e": -0.12, "largest_move_of_a_sheet_atom_A": 0.14, "cell_moment_muB": {"r²SCAN+rVV10": 4.0, "HSE06+rVV10": 4.0, "rev-vdW-DF2": 4.0, "RPBE": 4.0}, "about_the_moments": "On the finer k-mesh r²SCAN+rVV10 gives the cell 3.76 μB, so these moments, and the splitting of any levels, come partly from the coarser one.", "highest_filled_and_lowest_empty_level_from_the_upper_vacuum_eV": {"r²SCAN+rVV10": [-5.09, -4.9], "HSE06+rVV10": [-5.15, -4.81]}, "energy_of_bending_the_sheet_alone_eV": 0.38}, "path": {"about": "From above to below, in r²SCAN+rVV10, without the finer mesh. Energies count from the landing from above, and the images' include the smearing's entropy.", "steps": [{"minimum_eV": 0.0, "height_A": 1.26, "nearest_neighbours_A": {"Se": [2.46, 2.46], "Hf": [2.67, 2.67, 2.88]}}, {"hop": "climbed", "top_eV": 0.89, "images_height_A": [1.26, 1.76, 1.71, 1.42, 0.54, -0.29, -0.98, -1.43], "images_eV": [0.0, 0.07, 0.22, 0.38, 0.74, 0.89, -0.01, -0.33], "images_cell_moment_muB": [2.0, 2.0, 2.0, 2.0, 4.0, 4.0, 2.0, 2.0]}, {"minimum_eV": -0.33, "height_A": -1.43, "nearest_neighbours_A": {"Se": [2.32, 2.32, 2.32], "Hf": [2.73, 2.73, 2.73]}}], "crosses_this_far_from_the_axis_A": 0.0}, "structures": {"about": "Cartesian positions in Å, from r²SCAN+rVV10, of the guest and of 24 of the sheet's atoms about its way.", "cell": [[15.019, 0.0, 0.0], [-7.51, 13.007, 0.0], [0.0, 0.0, 17.0]], "empty": ["Hf -2.17 1.26 -0.26", "Se -1.81 -1.05 -1.49", "Se -1.87 3.17 1.50", "Se -3.93 2.27 -1.70", "Hf 0.00 -2.51 -0.26", "Se 1.81 -3.20 1.50", "Se 0.00 -4.53 -1.70", "Hf 2.18 1.26 -0.26", "Se 3.68 0.04 1.50", "Se 1.81 -1.05 -1.49", "Hf 0.00 4.35 0.00", "Se 1.87 3.17 1.50", "Se 0.00 2.10 -1.49", "Se -1.89 5.42 -1.53", "Hf 3.77 -2.18 0.00", "Se 3.75 -4.35 -1.53", "Se 5.64 -1.08 -1.53", "Se 3.93 2.27 -1.70", "Se 1.89 5.42 -1.53", "Se -3.68 0.04 1.50", "Se -5.64 -1.08 -1.53", "Hf -3.77 -2.18 0.00", "Se -1.81 -3.20 1.50", "Se -3.75 -4.35 -1.53"], "landing_from_above": ["Fe 1.45 -0.84 1.19", "Hf -1.92 1.11 -0.14", "Se -1.95 -1.07 -1.67", "Se -1.80 3.15 1.54", "Se -3.78 2.18 -1.53", "Hf -0.15 -2.33 -0.34", "Se 1.76 -3.25 1.56", "Se 0.01 -4.53 -1.68", "Hf 1.94 1.30 -0.34", "Se 3.70 0.10 1.56", "Se 1.90 -1.10 -1.51", "Hf -0.01 4.39 -0.02", "Se 1.86 3.18 1.48", "Se -0.05 2.23 -1.67", "Se -1.92 5.43 -1.52", "Hf 3.75 -2.17 0.09", "Se 3.76 -4.33 -1.50", "Se 5.63 -1.09 -1.50", "Se 3.92 2.26 -1.68", "Se 1.89 5.44 -1.56", "Se -3.62 -0.02 1.54", "Se -5.67 -1.05 -1.52", "Hf -3.81 -2.19 -0.02", "Se -1.82 -3.20 1.48", "Se -3.76 -4.36 -1.56"], "landing_from_below": ["Fe 0.00 0.00 -1.55", "Hf -2.08 1.20 -0.24", "Se -2.01 -1.16 -1.67", "Se -1.86 3.15 1.51", "Se -3.87 2.23 -1.68", "Hf 0.00 -2.40 -0.24", "Se 1.80 -3.19 1.51", "Se 0.00 -4.47 -1.68", "Hf 2.08 1.20 -0.24", "Se 3.66 0.04 1.51", "Se 2.01 -1.16 -1.67", "Hf 0.00 4.38 0.05", "Se 1.86 3.15 1.51", "Se 0.00 2.32 -1.67", "Se -1.88 5.44 -1.51", "Hf 3.79 -2.19 0.05", "Se 3.77 -4.35 -1.51", "Se 5.65 -1.09 -1.51", "Se 3.87 2.23 -1.68", "Se 1.88 5.44 -1.51", "Se -3.66 0.04 1.51", "Se -5.65 -1.09 -1.51", "Hf -3.79 -2.19 0.05", "Se -1.80 -3.19 1.51", "Se -3.77 -4.35 -1.51"], "top_of_the_path": ["Fe 0.00 0.00 -0.32", "Hf -2.20 1.27 -0.12", "Se -1.86 -1.07 -1.52", "Se -1.90 3.24 1.55", "Se -3.92 2.26 -1.68", "Hf 0.00 -2.54 -0.12", "Se 1.86 -3.26 1.55", "Se 0.00 -4.53 -1.68", "Hf 2.20 1.27 -0.12", "Se 3.76 0.02 1.55", "Se 1.86 -1.07 -1.52", "Hf 0.00 4.33 0.01", "Se 1.90 3.24 1.55", "Se 0.00 2.15 -1.52", "Se -1.88 5.42 -1.54", "Hf 3.75 -2.17 0.00", "Se 3.76 -4.34 -1.54", "Se 5.64 -1.09 -1.54", "Se 3.92 2.26 -1.68", "Se 1.88 5.42 -1.54", "Se -3.76 0.02 1.55", "Se -5.64 -1.09 -1.54", "Hf -3.75 -2.17 0.01", "Se -1.86 -3.27 1.55", "Se -3.76 -4.34 -1.54"]}, "run_times": ["relaxation with r²SCAN+rVV10 in our DFT code (3 atoms): 8 s on 8 vCPUs (AMD EPYC).", "starting structures, relaxed by the learned potential PET-MAD-S 1.6 (47 atoms): 27 s on 4 vCPUs (AMD EPYC).", "r²SCAN+rVV10 relaxations in our DFT code, with searches for lower electronic states, 23 runs (47 to 48 atoms): 92 to 2,575 s each on 16 vCPUs (AMD EPYC, Intel Xeon).", "a search for resting places and paths, by the learned potential PET-MAD-S 1.6 (48 atoms): 359 s on 8 vCPUs (Intel Xeon).", "r²SCAN+rVV10 climbing elastic band in our DFT code, with a search for lower electronic states at its top, 2 runs (48 atoms): 1,187 to 1,516 s each on 16 vCPUs (AMD EPYC, Intel Xeon).", "single points in our DFT code, with searches for lower electronic states, by r²SCAN+rVV10, rev-vdW-DF2, RPBE, 5 runs (1 to 48 atoms): 396 to 1,529 s each on 16 vCPUs (AMD EPYC, Intel Xeon).", "HSE06+rVV10 single point in our DFT code, started from r²SCAN+rVV10's, with searches for lower electronic states, 3 runs (48 atoms): 39 to 58 s each on one H100.", "single points in our DFT code, with searches for lower electronic states, by r²SCAN+rVV10 (47 atoms): 159 s on 16 vCPUs (AMD EPYC).", "HSE06+rVV10 single point in our DFT code, started from r²SCAN+rVV10's, with searches for lower electronic states (1 atoms): 28 s on one H200.", "HSE06+rVV10 single point in our DFT code, started from r²SCAN+rVV10's, with searches for lower electronic states (47 atoms): 1,496 s on 16 vCPUs (AMD EPYC).", "r²SCAN+rVV10 relaxation of the solid metal in our DFT code (1 atoms): 9 s on 8 vCPUs (AMD EPYC)."]}